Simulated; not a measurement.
{"formula": "NaLiThS3", "space_group": "P2_1/m", "property": "orbital make-up of the electronic states", "method": {"name": "r²SCAN, with Löwdin's projections of the states", "program": "our DFT code", "known_error": "In our tests on 61 crystals, our DFT code and VASP agreed within 0.05 eV on a centre and 1 point on a share nine times in ten, but another choice of orbitals often changes a share by 10 to 60% of itself, and typically moves a centre by 0.1 eV, or by 0.3 for an early metal's d and 0.7 for a metal's p."}, "notes": ["Our DFT code projects the states on free atoms' orbitals, made orthogonal by Löwdin's method, and our own script averages over energy, so counts and shares are approximate.", "A shell's centre is the mean energy of the middle 80% of its filled states, over all its element's atoms, and its marks are the means around their 10% and 90% points. Its count includes its share of the bonds, so a formally empty shell has one too.", "Energies are from the valence-band top, and states are counted down to −12 eV, or −17 for Th 6d and S 3p. A shell may have gaps between its marks, so its centre is a mean and needn't be a level. Weight in a distant band can pull a mark far out, and the centre too.", "The shares of the highest filled and the lowest empty state are means over any states that are degenerate with them. Those within 0.3 eV can differ, since a flatter band nearby can outweigh that state.", "In reality the 5f states of Th are much changed by spin–orbit coupling and by correlation, which are left out, so their figures are only a rough guide.", "The rest of the states lies in shells that aren't named, such as most elements' outer s, or in no orbital, as between the atoms. Most metals' empty p shells aren't projected on, so their neighbours' counts and shares take in part of that weight.", "The d shell of Th is wide enough to take in part of the neighbours' states, so its weight in the filled states can be too high.", "The f shell of Th is empty in the free atom, so its count is mixed in from other states, and its weight in the filled states depends much on the projection.", "r²SCAN puts the empty f levels of Th too low, so their share of the lowest empty states can be too high.", "These states are calculated without spin–orbit coupling, which would split Th 5f and Th 6d.", "The remaining notes are on the crystal's structure and ground state.", "The gap in r²SCAN is typically 20 to 30% too narrow, by our tests."], "caution": "The crystal's structure or ground state is in some doubt; see the notes after the results.", "values": {"filled_shells": {"Th 6d": {"electrons_per_atom": 2.3, "centre_eV": null, "lower_mark_eV": null, "upper_mark_eV": -0.9}, "Th 5f": {"electrons_per_atom": 0.7, "centre_eV": -1.01, "lower_mark_eV": -4.4, "upper_mark_eV": -0.3}, "S 3p": {"electrons_per_atom": 4.9, "centre_eV": -1.37, "lower_mark_eV": -2.7, "upper_mark_eV": -0.4}}, "shares_within_0.3_eV_of_the_valence_band_top_percent": {"S 3p": 90, "Th 5f": 4, "Th 6d": 3, "the rest": 3}, "shares_within_0.3_eV_of_the_conduction_band_bottom_percent": {"Th 6d": 59, "Th 5f": 20, "S 3p": 11, "the rest": 11}, "shares_of_the_highest_filled_state_percent": {"S 3p": 94, "Th 5f": 3, "the rest": 3}, "shares_of_the_lowest_empty_state_percent": {"Th 6d": 68, "S 3p": 12, "Th 5f": 7, "the rest": 13}}, "structure": {"cell": {"a": 6.984, "b": 4.144, "c": 9.566, "beta": 91.3}, "sites": [["Na", "2e", 0.0857, 0.25, 0.1798], ["Li", "2e", 0.8083, 0.25, 0.4811], ["Th", "2e", 0.4071, 0.25, 0.8076], ["S", "2e", 0.0803, 0.25, 0.6591], ["S", "2e", 0.4362, 0.25, 0.3364], ["S", "2e", 0.7261, 0.25, 0.009]], "relaxed_in": "r²SCAN", "starting_structure": "a calculated one from the Alexandria database"}, "ground_state": {"method": "r²SCAN", "program": "our DFT code", "energy_above_hull_meV_per_atom": 47, "magnetic_order": "none"}, "notes_on_the_results": {"notes": ["Part of Th 6d lies far down, among the s bands, which pull its lower mark down to −11.2 eV, and can pull its centre too, which comes out at −3.18 eV, so neither is given as a value.", "The remaining notes are on the crystal's structure and ground state.", "The crystal's relaxation moved far from the starting structure."]}, "run_times": {"this_property": ["Our DFT code, r²SCAN single point with density of states (12 atoms, 72 k-points, 672-point k-mesh for the density of states): 35 s on 16 vCPUs (Intel Xeon)."]}}